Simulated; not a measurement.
{"formula": "HfV2H4", "space_group": "I4_1/a", "property": "relaxed structure and formation energy", "method": {"name": "r²SCAN", "program": "dft", "known_error": "On compounds other than oxides and halides in our tests, it missed measured formation enthalpies by 0.06 eV per atom and volumes by 1.6% on average. Its competing phases and elements may have used any of our builds. Put on one zero, their energies agreed within 0.13 meV per atom in nine of ten, but about one magnetic run in fifty ended in another state."}, "notes": ["A learned potential took the relaxation's first steps, and DFT finished it. No distortion of lower symmetry was looked for, except any that an order of spins or orbitals brings, so the crystal may be unstable against one.", "The values with spin–orbit coupling rest on a further run, with no atom moved. All the others leave it out.", "The hull is built from a list of measured and predicted phases of these elements, in the same method. Most of those were relaxed by a learned potential and then loosely by DFT, which in a few left the potential's cell as it was.", "In our tests the cohesive energies of 22 transition metals missed by 0.4 eV per atom on average, and a compound carries its elements' errors in proportion.", "The states at the Fermi level are averaged over about 0.1 eV.", "The formation energy leaves out zero-point energy, which matters with so much hydrogen.", "The formation energy is relative to hcp Hf, bcc V and H₂ molecules.", "Our list of phases has no other structure of this formula, so none was compared."], "values": {"formation_energy_eV_per_atom": -0.35, "energy_above_hull_meV_per_atom": 38, "cohesive_energy_eV_per_atom": 3.93, "band_gap_eV": 0.0, "states_at_fermi_level_per_eV_per_atom": 0.44, "unenhanced_sommerfeld_coefficient_mJ_per_K2_per_mol_of_atoms": 1.03, "density_g_per_cm3": 8.33, "volume_Å3_per_atom": 8.1, "magnetic_order": "none", "formation_energy_with_spin_orbit_eV_per_atom": -0.35, "band_gap_with_spin_orbit_eV": 0.0, "states_at_fermi_level_with_spin_orbit_per_eV_per_atom": 0.44, "dimensions_of_bonding": 3, "is_polar": false, "nearest_neighbours_Å": {"V–H": 1.79, "Hf–H": 2.02}, "neighbours": {"Hf": "8 H (4 at 2.02 and 4 at 2.04 Å), 12 V (8 at 3.17 and 4 at 3.22 Å) and 4 Hf at 3.33 Å", "V": "4 H (2 at 1.79 and 2 at 1.82 Å), 6 V (2 at 2.70 and 4 at 2.73 Å) and 6 Hf (4 at 3.17 and 2 at 3.22 Å)", "H": "2 V at 1.79 and 1.82 Å (98° apart) and 2 Hf at 2.02 and 2.04 Å"}, "lowest_mixture_of_other_formulas": [{"formula": "VH", "space_group": "Cccm", "share_of_atoms": 0.571, "formation_energy_eV_per_atom": -0.279, "structure_is_from": "OQMD"}, {"formula": "HfH2", "space_group": "I4/mmm", "share_of_atoms": 0.429, "formation_energy_eV_per_atom": -0.534, "structure_is_from": "the Materials Project"}], "energy_above_that_mixture_meV_per_atom": 38}, "structure": {"origin_choice": 2, "cell": {"a": 5.392, "c": 7.796}, "sites": [["Hf", "4a", 0, 0.25, 0.125], ["V", "8d", 0, 0, 0.5], ["H", "16f", 0.1812, 0.067, 0.3136]], "relaxed_in": "r²SCAN", "before_relaxation": {"source": "a calculated one from the Materials Project", "space_group": "I4_1/a", "origin_choice": 2, "cell": {"a": 5.389, "c": 7.803}, "sites": [["Hf", "4a", 0, 0.25, 0.125], ["V", "8d", 0, 0, 0.5], ["H", "16f", 0.1812, 0.0681, 0.3135]]}}, "notes_on_the_results": {"notes": ["Through its 8 H, Hf shares edges with 4 Hf and 4 V, and corners with 8 V. Through its 4 H, V shares edges with 2 Hf, and corners with 4 Hf and 4 V (V–H–V 98°).", "The relaxed crystal is itself among the listed phases, one from the Materials Project, and the Materials Project or the COD lists a sample in its space group.", "No lower state came from starting with parallel or opposed spins."]}, "run_times": {"relaxation_and_ground_state": ["r²SCAN single point, 8 runs: from 6 s (14 atoms, 75 k-points, spin-polarised) to 58 s (28 atoms, 150 k-points, spin-polarised, light settings) on 4 vCPUs, summing to 2.4 min.", "r²SCAN single point, 4 runs (spin-polarised, light settings): from 9 s (14 atoms, 300 k-points) to 47 s (28 atoms, 216 k-points) on 16 vCPUs (AMD EPYC), summing to 94 s.", "r²SCAN relaxation (14 atoms, 7×7×7 k-mesh, 6 steps): 10 s on 16 vCPUs (AMD EPYC).", "r²SCAN single point with band energies (14 atoms, 400 k-points, bands at 242 k-points): 7 s on 16 vCPUs (AMD EPYC).", "r²SCAN single point with density of states (14 atoms, 6×6×6 k-mesh, 12×12×12 k-mesh for the density of states): 33 s on 4 vCPUs (Intel Xeon Platinum 8259CL).", "r²SCAN+SOC single point with density of states (14 atoms, 6×6×6 k-mesh, 12×12×12 k-mesh for the density of states): 22 s on 16 vCPUs (AMD EPYC).", "Together these used 47 vCPU-minutes."]}}